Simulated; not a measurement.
{"formula": "Ti4Nb3Mo4", "space_group": "C2/m", "property": "Bader charges", "method": {"name": "r²SCAN, with Bader's analysis of the density", "program": "our DFT code", "known_error": "In our tests on over 100 crystals, our DFT code's and VASP's mean charges of an element differed by 0.01 e in the median, and by about 0.3 e at most, in perchlorates, where our DFT code's match a calculation with all the electrons."}, "notes": ["Sites are numbered by element in the order of the structure's list, and are given only where an element's atoms differ by 0.05 e or more.", "A Bader charge is not an oxidation state: in a salt it's usually smaller, and in an alloy it also counts how the atoms share the space.", "Our own script averages the atoms' charges, and gives any maximum of the density on a bond between two like atoms of a non-metal or metalloid to those atoms.", "Electrons between the atoms, as in an electride, count as an atom's unless the density has a maximum there."], "structure": {"cell": {"a": 28.851, "b": 4.442, "c": 2.849, "beta": 94.31}, "sites": [["Ti", "4i", 0.0911, 0, 0.6834], ["Ti", "4i", 0.2724, 0, 0.2254], ["Nb", "2a", 0, 0, 0], ["Nb", "4i", 0.3627, 0, 0.8837], ["Mo", "4i", 0.1821, 0, 0.4326], ["Mo", "4i", 0.4545, 0, 0.6457]], "relaxed_in": "r²SCAN", "starting_structure": "a calculated one from the Alexandria database"}, "values": {"mean_charges_e": {"Ti": 0.96, "Nb": 0.1, "Mo": -1.04}, "charges_of_unlike_sites_e": {"Ti1": 1.02, "Ti2": 0.91, "Nb1": 0.23, "Nb2": 0.03, "Mo1": -1.27, "Mo2": -0.8}, "mean_basin_volumes_Å3": {"Ti": 11.6, "Nb": 17.3, "Mo": 20.9}}, "ground_state": {"method": "r²SCAN", "program": "our DFT code", "energy_above_hull_meV_per_atom": 34, "magnetic_order": "none"}, "run_times": {"this_property": ["Our DFT code, r²SCAN single point with Bader charges (11 atoms, 504 k-points): 26 s on 16 vCPUs (AMD EPYC)."]}}